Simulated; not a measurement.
{"formula": "ZrN", "space_group": "Fm-3m", "property": "dilute substitutional solute", "of": {"solute": "Si"}, "method": {"name": "r²SCAN supercell, relaxed in a fixed cell and corrected for its strain", "program": "dft", "known_error": "In pure non-magnetic metals, plain r²SCAN missed 22 measured heats of solution by 0.13 eV on average and up to 0.5, 32 changes of volume by 0.6 Å³ and up to 3.8, with transition metals' the worst, and 18 bindings with a vacancy by 0.07 eV and up to 0.2, and all three heats at saturation were 0.3 to 0.7 eV too high; no compound was checked."}, "notes": ["One atom of Si took the place of one of Zr or N in a supercell of 54 atoms that repeats every 9.7 Å, and the atoms were relaxed in the fixed cell. Each of two unlike sites was calculated.", "No site between the atoms was calculated. Each relaxation kept its starting symmetry, so a lower form with less would have been missed. Zero-point motion and the entropy of vibrations are left out.", "In a compound the vacancy that binds most strongly may be a rare one, and the commonest may bind much less, or be repelled.", "The remaining notes are on the crystal's structure and ground state.", "A real form can lie above another if it is made at high pressure or temperature. DFT can also misrank two forms, as r²SCAN puts rutile above anatase, and hcp Co above bcc."], "structure": {"cell": {"a": 4.586}, "sites": [["Zr", "4a", 0, 0, 0], ["N", "4b", 0.5, 0.5, 0.5]], "relaxed_in": "r²SCAN", "starting_structure": "a measured one from the Crystallography Open Database"}, "values": {"replaces": "Zr", "heat_of_solution_from_its_element_eV": 2.23, "chemical_potential_of_the_replaced_atom_for_that_heat_from_its_element_eV": -2.72, "heat_of_solution_at_saturation_eV": 3.37, "change_of_volume_Å3_per_solute_atom": -6.5, "strongest_binding_with_a_neighbouring_vacancy_eV": 0.29, "that_vacancy_is_of": "Zr"}, "ground_state": {"method": "r²SCAN", "program": "dft", "energy_above_hull_meV_per_atom": 16, "magnetic_order": "none"}, "notes_on_the_results": {"notes": ["Its heat of solution on Zr is 2.23 eV, counted from Si (space group Fd-3m). That is for the growth of the host that favours the solute most, with a chemical potential, counted from the element at 0 K, of −2.72 eV for Zr, in equilibrium with solid Zr₇N₈ from OQMD. It would be 2.26 eV on N, in the growth that favours each. At saturation the heat on Zr is 3.37 eV, with chemical potentials, counted from the elements at 0 K, of −0.19 eV for Si and −1.77 eV for Zr, in equilibrium with solid Si₃N₄ from the Materials Project and solid ZrSi from the Materials Project. The higher that is, the less dissolves.", "Relaxing moves the nearest atoms: 6 N by 0.24 Å inwards on average. By the cell's stress and the host's bulk modulus, each atom of Si would shrink the crystal by 6.5 Å³, or 54% of a mean atom's volume. For the fixed cell's strain, 0.04 eV has been taken off its energy there. No moment was put on the solute.", "Its binding energy with a vacancy of Zr at 3.24 Å is 0.29 eV, so they attract. There the Si moves 0.61 Å towards the empty site, which is 19% of the way. With other neighbours it is 0.05 eV for N at 2.29 Å. Each is counted from the solute and the vacancy in cells of their own, with every cell corrected for its strain.", "The remaining notes are on the crystal's structure and ground state.", "The crystal lies 16 meV per atom above another structure of this formula, one from our own calculations in space group P6_3/mmc."]}, "run_times": {"this_property": ["Choice of a supercell: 4 s on 16 vCPUs (AMD EPYC).", "r²SCAN single point, 3 runs (2 atoms, 18×18×18 k-mesh): 5 s each on 4 vCPUs (AMD EPYC), summing to 15 s.", "r²SCAN single point, 12 runs: from 10 s (54 atoms, 3×3×3 k-mesh, spin-polarised) to 74 s (53 atoms, 6×6×6 k-mesh) on 16 vCPUs (AMD EPYC), summing to 5.2 min.", "r²SCAN relaxation in a fixed cell, 12 runs (3×3×3 k-mesh): from 7 s (54 atoms, 4 steps) to 33 s (53 atoms, 9 steps) on 16 vCPUs (AMD EPYC), summing to 3.4 min.", "Together these used 2.3 vCPU-hours.", "Its runs, timed or not, include those on the perfect crystal, but not any shared ones behind its elements' energies and its competing phases."]}}